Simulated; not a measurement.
{"formula": "K5SnBi3", "space_group": "P2_1/c", "property": "effective masses", "method": {"name": "r²SCAN+rVV10 without spin–orbit coupling or phonons, as the bare bands' conductivity masses, averaged over each edge's carriers at 300 K", "program": "The DFT code and BoltzTraP2 26.3.1", "known_error": "In our tests on two lead chalcogenides, of whose gaps spin–orbit coupling takes much, masses without it were about four times the measured ones or more."}, "notes": ["A carrier's mass is the harmonic mean over directions.", "The distance to the next band is the least at one k-point, among the states within 0.1 eV of the edge.", "The remaining notes are on the crystal's structure and ground state.", "Without spin–orbit coupling, the gap in r²SCAN+rVV10 of a compound of Pb, Bi or Po can be far wider than the real one, as it is in PbTe and Bi₂Te₃.", "With spin–orbit coupling a gap in r²SCAN+rVV10 is usually too narrow, so it needn't be nearer the real one than the gap without."], "caution": "Some of these results are doubtful; see the notes after them.", "structure": {"cell": {"a": 10.039, "b": 8.74, "c": 19.103, "beta": 121.48}, "sites": [["K", "4e", 0.0017, 0.1823, 0.4223], ["K", "4e", 0.0594, 0.5015, 0.7565], ["K", "4e", 0.2966, 0.4995, 0.5886], ["K", "4e", 0.3158, 0.1645, 0.7396], ["K", "4e", 0.4103, 0.5163, 0.077], ["Sn", "4e", 0.3377, 0.6465, 0.4114], ["Bi", "4e", 0.0731, 0.7358, 0.9192], ["Bi", "4e", 0.3487, 0.7393, 0.2679], ["Bi", "4e", 0.3525, 0.1942, 0.9333]], "relaxed_in": "r²SCAN+rVV10", "starting_structure": "a measured one from the Crystallography Open Database"}, "values": {"electron_mass_mₑ": 0.11, "electron_masses_by_direction_mₑ": {"along b": 0.089, "at 17° from [10−1]": 0.13, "at 22° from [101]": 0.14}, "electron_density_of_states_mass_mₑ": 0.1, "effective_density_of_conduction_states_at_300_K_per_cm3": 8.3e+17, "conduction_bottom_at": "Γ", "distance_to_the_next_conduction_band_eV": 0.5, "hole_mass_mₑ": 0.55, "hole_masses_by_direction_mₑ": {"along b": 0.22, "normal to the bc plane": 1.7, "along c": 2.4}, "hole_density_of_states_mass_mₑ": 0.89, "effective_density_of_valence_states_at_300_K_per_cm3": 2.1e+19, "valence_top_at": "Γ", "distance_to_the_next_valence_band_eV": 0.0}, "ground_state": {"method": "r²SCAN+rVV10", "program": "dft", "energy_above_hull_meV_per_atom": 7, "magnetic_order": "none"}, "notes_on_the_results": {"notes": ["Spin–orbit coupling, which is left out, takes much of HSE06's gap, so the real masses may be far from these, and even several times lighter.", "With spin–orbit coupling HSE06 leaves little or no gap, so the real crystal may be a semimetal without these band edges."]}, "run_times": {"this_property": ["r²SCAN+rVV10 single point with band energies, 6 runs (36 atoms, 18 k-points): from 28 s (bands at 18 k-points) to 4.6 min (bands at 320 k-points) on 16 vCPUs (AMD EPYC), summing to 14 min.", "BoltzTraP2, band interpolation and Boltzmann transport (36 atoms, 12 bands, 341 irreducible k-points): 14 s on 4 vCPUs (AMD EPYC).", "Together these used 3.8 vCPU-hours."]}}